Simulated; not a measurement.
{"property": "binding energies and charge levels of a defect pair", "host": "β-Ga₂O₃", "formula": "Ga2O3", "space_group": "C2/m", "defect": "Si on a site of Ga next to Sn on a site of Ga", "symbol": "Si_Ga–Sn_Ga", "method": "The defects' values and the gaps are calculated by DFT, and not measured. The main ones are the hybrid HSE06's, with PBE0's and r²SCAN's beside them where those were obtained. The program is the DFT code, a plane-wave PAW code, at 420 eV, with one mean-value k-point in each supercell. In every functional the cell is held at r²SCAN's lattice, and the host's sites and the distances between them are r²SCAN's. At each charge r²SCAN relaxed many starts in the small cell (sites, bonds made or broken, spins and random moves), and the best of those in the main cell. HSE06 then relaxed the best few at the charges that might be stable, with further starts where a carrier might settle on one atom. PBE0, whose gap is wider, relaxed HSE06's lowest states again. Charged cells have Kumagai and Oba's correction (Phys. Rev. B 89, 195205), by our own code, with the static permittivity. Band edges are the perfect crystal's in the same functional, a hybrid's from a coarse mesh plus r²SCAN's change to a fine one, and they aren't shifted to the measured gap. As a check of the size, r²SCAN's lowest structures were relaxed again in the large cell. There is no spin–orbit coupling, dispersion term or vibrational energy. Each run's spin is collinear and fixed. Open shells with no net spin were tried only on dangling bonds in a covalent crystal, or where some moments had turned over by themselves. Holes on separate anions were mostly tried only with parallel spins, so their net spin is undecided.", "known_error": "Against 60 measured levels of pairs, most of them in Si and none a deep one in an oxide, this method's HSE06 missed by 0.09 eV on average and by at most 0.42, so close levels or spins may be in the wrong order, and 14 of the 60 came out metastable or at or beyond a band's edge. Against 18 measured binding energies HSE06 missed by 0.21 eV on average and by at most 0.74, nearly always binding too strongly. Other functionals' values weren't checked against measurements. Levels in wide-gap oxides and nitrides are probably less sure, since they move with the share of exact exchange. The large cell moved about 95% of r²SCAN's levels and bindings by 0.09 eV or less, though it tends to move a layered host's further. Searching 61 defects again, with three times the random moves, found a lower state in HSE06 for 5 of them, by 0.2 to 0.5 eV, and at 7 of 183 stable charges.", "definitions": "The two parts are nearest neighbours of their kinds of site, and an interstitial lies beside its partner or on an atom beside it. A binding energy is the separate parts' energy less the pair's, so it's positive where they attract. At a fixed charge the parts share it in the cheapest way that their counted states allow, which may leave a hole (h⁺) or an electron (e⁻) to the crystal. At a given Fermi level each has its own stable charge, and electrons come and go at that level. A neutral defect is the lowest of its neutral state and its charged ones with their carriers given to the crystal, at the band's edge or self-trapped. Each charge has the lowest sites, shape and spin that were found for it, so a level may join states on unlike sites. Levels are thermodynamic. Stable charges, structures and unlabelled values are HSE06's. A level at or just beyond an edge is of a localised state, and may lie inside the real gap, above all where HSE06's is too narrow. Another functional's values are for the same charges, from its own valence band, and may lie outside its own gap. They're left out where no such state was obtained in it, or its lowest isn't counted. A state isn't counted if a carrier has over 30% of its weight spread on the far half of the atoms, so shallow, hydrogen-like levels are missing, and such a donor or acceptor shows as charged across the gap. Nor is one in which the host breaks down at an extreme charge, by joining its anions with more holes than the parts bring or by further atoms leaving their sites, though most that have a milder charge's shape do count, as do most pairs with v_O at +2. Such states weren't searched in full. A state's energy is its cell's less the perfect cell's, with its electrons exchanged at the valence band's top and no reservoir for its atoms. Its nearest atoms are in Å from its middle. An atom's moment is the spin in its share of the cell, which can be a neighbour's dangling bond's. A small v is a vacancy.", "band_gap_eV": {"HSE06": 4.18, "PBE0": 4.9, "r2SCAN": 3.03}, "binding_energies": {"at_fixed_charge": [{"reaction": "Si_Ga(+1) + Sn_Ga(+1) → Si_Ga–Sn_Ga(+2)", "binding_eV": {"HSE06": -0.3, "PBE0": -0.3, "r2SCAN": -0.3, "r2SCAN_in_the_large_cell": -0.3}}], "by_fermi_level_in_HSE06": [{"fermi_level": "the host's own trapped hole's", "reaction": "Si_Ga(+1) + Sn_Ga(+1) → Si_Ga–Sn_Ga(+2)", "binding_eV": {"HSE06": -0.3}}, {"fermi_level": "mid-gap", "reaction": "Si_Ga(+1) + Sn_Ga(+1) → Si_Ga–Sn_Ga(+2)", "binding_eV": {"HSE06": -0.3}}, {"fermi_level": "the conduction band's bottom", "reaction": "Si_Ga(+1) + Sn_Ga(+1) → Si_Ga–Sn_Ga(+2)", "binding_eV": {"HSE06": -0.3}}], "between_neutral_defects_in_HSE06": {"binding_eV": {"HSE06": -0.3}, "with_their_carriers_in_the_crystal": ["Si_Ga–Sn_Ga(+2)", "Si_Ga(+1)", "Sn_Ga(+1)"]}, "further_apart_in_r2SCAN": {"charge": 2, "about": "Some pairings beyond nearest neighbours, on the nearest pair's kinds of site, each relaxed once at its spin, with no search. A negative energy means that it's bound more strongly.", "pairings": [{"sites_apart_Å": 4.47, "energy_above_the_nearest_pair_eV": {"r2SCAN": -0.05}}]}}, "stable_charges_in_HSE06": [2], "charge_transition_levels": [], "levels_at_or_just_beyond_an_edge_in_HSE06": [{"transition": "(+2/0)", "above_valence_band_eV": {"HSE06": 4.54, "r2SCAN": 3.6}, "below_conduction_band_in_HSE06_eV": -0.36}], "parts_alone": {"Si_Ga": {"stable_charges_in_HSE06": [1], "charge_transition_levels": []}, "Sn_Ga": {"stable_charges_in_HSE06": [1], "charge_transition_levels": []}}, "states": [{"method": "HSE06", "charge": 2, "stable_for_fermi_levels_eV": [0.0, 4.18], "net_spin_μB": 0, "structure": "One Si lies on a 4-fold site of Ga, with 4 O at 1.64 to 1.66 Å. One Sn lies on a 6-fold site of Ga, with 6 O at 2.01 to 2.09 Å. Those two atoms are 3.34 Å apart.", "energy_eV": {"HSE06": 895.282}, "of_which_Kumagai_Oba_correction_eV": 0.677, "nearest_atoms": ["Si 1.64 0.00 -0.32", "Sn -1.64 0.00 0.32", "O 1.18 0.00 -1.89", "O 2.50 -1.37 -0.03", "O 2.50 1.37 -0.03", "O 0.40 0.00 0.79", "O -1.31 1.59 -0.86", "O -1.31 -1.59 -0.87", "O -3.62 0.00 -0.02", "O -1.77 1.50 1.77", "O -1.76 -1.50 1.77"], "next_state_found": {"method": "HSE06", "higher_by_eV": {"HSE06": 0.08}, "net_spin_μB": 0, "structure": "One Si lies on a 4-fold site of Ga, with 4 O at 1.63 to 1.67 Å. One Sn lies on a 6-fold site of Ga, with 6 O at 2.01 to 2.17 Å. Those two atoms are 3.44 Å apart."}}, {"method": "HSE06", "charge": 1, "stable_for_fermi_levels_eV": null, "net_spin_μB": 1, "structure": "One Si lies on a 4-fold site of Ga, with 4 O at 1.64 to 1.65 Å. One Sn lies on a 4-fold site of Ga, with 4 O at 2.00 to 2.09 Å. Those two atoms are 3.09 Å apart. Its largest moments, in μB, are 0.31 on Sn, 0.11 on O, 0.11 on O and 0.11 on O.", "energy_eV": {"HSE06": 900.298}, "of_which_Kumagai_Oba_correction_eV": 0.199}, {"method": "HSE06", "charge": 0, "stable_for_fermi_levels_eV": null, "net_spin_μB": 0, "structure": "One Si lies on a 4-fold site of Ga, with 4 O at 1.60 to 1.66 Å. One Sn lies on a 4-fold site of Ga, with 4 O at 2.09 to 2.31 Å. Those two atoms are 3.10 Å apart.", "energy_eV": {"HSE06": 904.363}, "of_which_Kumagai_Oba_correction_eV": 0}], "search": {"charges_tried": [0, 1, 2], "r2SCAN_relaxations_in_the_small_cell": 226, "r2SCAN_relaxations_in_the_main_cell": 14, "HSE06_relaxations": 4}, "host_crystal": {"lattice": "relaxed in r²SCAN", "primitive_cell_Å": ["0.0000 3.0389 0.0000", "-1.3883 0.0000 5.6397", "6.1273 -1.5195 0.0024"], "atoms_Å": ["Ga 0.7000 0.0000 1.6630", "Ga 4.0390 1.5195 3.9792", "Ga 3.9246 0.0000 1.0480", "Ga 0.8144 1.5195 4.5941", "O 1.1667 0.0000 3.4363", "O 3.5723 1.5195 2.2059", "O 2.0360 0.0000 0.3591", "O 2.7030 1.5195 5.2830", "O 5.0319 0.0000 4.2674", "O -0.2929 1.5195 1.3748"], "static_permittivity_in_r2SCAN_xx_yy_zz": [10.2, 10.4, 12.2], "supercells": {"small": {"atoms": 80, "nearest_image_Å": 9.5}, "main": {"atoms": 170, "nearest_image_Å": 12.6, "matrix": [[-2, -2, -1], [-4, 1, 0], [1, -1, -2]], "k_point": [0.23, -0.188, -0.083]}, "large": {"atoms": 340, "nearest_image_Å": 16.3}}}, "notes_on_the_results": {"notes_with_values_in_HSE06_unless_they_name_another_method": ["In HSE06 the host traps a hole by itself, 0.24 eV from the band's edge, so a further one that a defect holds no more than 0.05 eV deeper isn't counted."]}, "run_times": ["search of many r²SCAN relaxations, four at a time, in the small cell, 7 runs (80 atoms): 773 to 1,500 s each on 16 vCPUs (AMD EPYC).", "r²SCAN relaxation, in the main cell, 16 runs: 52 to 214 s each on 8 vCPUs (AMD EPYC).", "HSE06 band edges, in the primitive cell (10 atoms): 16 s on 32 vCPUs (AMD EPYC).", "r²SCAN band edges, in the primitive cell, 2 runs (10 atoms): 4 to 44 s each on 32 vCPUs (AMD EPYC).", "HSE06 relaxation, in the main cell, 5 runs: 7 to 14 s each on one H100.", "r²SCAN relaxation, in the large cell: 58 s on 32 vCPUs (AMD EPYC).", "r²SCAN relaxation, in the large cell: 7 s on one H100.", "PBE0 relaxation, in the main cell, 2 runs: 6 to 7 s each on one H100.", "PBE0 band edges, in the primitive cell (10 atoms): 13 s on 32 vCPUs (AMD EPYC)."]}